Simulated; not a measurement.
{"formula": "Fe6OF11", "space_group": "P1", "property": "band gap", "method": {"name": "HSE06, without phonons or spin–orbit coupling", "program": "dft", "known_error": "In our tests on 44 magnetic insulators of 3d metals, HSE06 missed the measured gap, mostly an edge of absorption, by 0.7 eV on average, and was usually too wide."}, "notes": ["Whether the gap is direct is left open, since the calculated cell is nearly 3 copies of a smaller one, whose bands it folds together.", "The remaining notes are on the crystal's structure and ground state.", "r²SCAN+U can choose the wrong magnetic order, or give one to a crystal that really has none.", "With a U, an order of the d orbitals can distort a crystal far more than it really does."], "values": {"band_gap_eV": 1.76, "gap_type": null, "least_direct_gap_eV": null, "sizes_of_the_largest_moments_within_atomic_spheres_μB": {"Fe": 3.87, "O": 0.24}}, "structure": {"cell": {"a": 5.716, "b": 5.736, "c": 7.441, "alpha": 74.1, "beta": 73.67, "gamma": 70.65}, "sites": [["Fe", "1a", 0, 0, 0], ["Fe", "1a", 0.004, 0.0242, 0.4831], ["Fe", "1a", 0.3115, 0.3894, 0.151], ["Fe", "1a", 0.3352, 0.3537, 0.6524], ["Fe", "1a", 0.6716, 0.6846, 0.8216], ["Fe", "1a", 0.6798, 0.6968, 0.3135], ["O", "1a", 0.0327, 0.6836, 0.1434], ["F", "1a", 0.0993, 0.1318, 0.1792], ["F", "1a", 0.2402, 0.2524, 0.454], ["F", "1a", 0.3033, 0.7228, 0.4849], ["F", "1a", 0.351, 0.9814, 0.829], ["F", "1a", 0.4378, 0.4553, 0.8456], ["F", "1a", 0.5681, 0.6034, 0.1179], ["F", "1a", 0.6355, 0.0901, 0.1395], ["F", "1a", 0.7052, 0.3267, 0.4838], ["F", "1a", 0.7587, 0.7981, 0.5246], ["F", "1a", 0.8941, 0.9336, 0.7883], ["F", "1a", 0.9636, 0.3698, 0.8309]], "relaxed_in": "r²SCAN+U (U = 2.5 eV on Fe)", "starting_structure": "a calculated one from the Materials Project"}, "ground_state": {"method": "r²SCAN+U", "program": "dft", "energy_above_hull_meV_per_atom": 22, "band_gap_eV": 1.16, "magnetic_order": "ferrimagnetic"}, "notes_on_the_results": {"notes": ["The remaining notes are on the crystal's structure and ground state.", "The crystal's relaxation began in space group C2 with 18 atoms in the primitive cell, and didn't keep that symmetry."]}, "run_times": {"this_property": ["HSE06 single point with band energies (18 atoms, 48 k-points, bands at 6 k-points, spin-polarised): 2.8 min on 16 vCPUs (Intel Xeon)."]}}